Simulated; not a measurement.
{"formula": "KMnHP3O10", "space_group": "C2/c", "property": "relaxed structure and formation energy", "method": {"name": "r²SCAN+U (U = 1.7 eV on Mn)", "program": "dft", "known_error": "On oxides and halides with a U in our tests, it missed measured formation enthalpies by 0.03 eV per atom and volumes by 1% on average. Its competing phases and elements may have used one too. Put on one zero, their energies agreed within 0.13 meV per atom in nine of ten, but about one magnetic run in fifty ended in another state."}, "notes": ["A learned potential took the relaxation's first steps, and DFT finished it. No distortion of lower symmetry was looked for, except any that an order of spins or orbitals brings, so the crystal may be unstable against one.", "The hull is built from a list of measured and predicted phases of these elements, in the same method. Most of those were relaxed by a learned potential and then loosely by DFT, which in a few left the potential's cell as it was.", "The energies of the metals with a U, and of O₂, F₂ and Cl₂, each have a shift that is fitted to measured formation enthalpies.", "A label such as P1 counts that element's sites, in the structure's order.", "The formation energy is relative to bcc K, Mn's fitted energy, H₂ molecules, black P (measured enthalpies usually start from red P or else from white P, which lies higher) and O₂'s fitted energy.", "Our list of phases has no other structure of this formula, so none was compared.", "Its gap is called direct or indirect in the zone of the magnetic cell, which is twice as large as the crystal's primitive cell and folds its bands.", "In our tests on oxides, the gap in r²SCAN with a U missed measured ones by 0.5 eV on average, and was about as often too wide as too narrow.", "r²SCAN+U can choose the wrong magnetic order, or give one to a crystal that really has none."], "caution": "Some of these results are doubtful; see the notes after them.", "structure": {"cell": {"a": 12.197, "b": 8.177, "c": 9.253, "beta": 109.55}, "sites": [["K", "4e", 0, 0.0503, 0.25], ["Mn", "4c", 0.25, 0.25, 0], ["H", "4d", 0.25, 0.25, 0.5], ["P", "4e", 0, 0.6289, 0.25], ["P", "8f", 0.2078, 0.431, 0.294], ["O", "8f", 0.0654, 0.278, 0.8911], ["O", "8f", 0.0842, 0.4908, 0.6999], ["O", "8f", 0.18, 0.2859, 0.3788], ["O", "8f", 0.2161, 0.0599, 0.1], ["O", "8f", 0.2367, 0.1127, 0.8242]], "relaxed_in": "r²SCAN+U (U = 1.7 eV on Mn)", "before_relaxation": {"source": "a calculated one from the Materials Project", "space_group": "C2/c", "cell": {"a": 12.347, "b": 8.348, "c": 9.395, "beta": 110.3}, "sites": [["K", "4e", 0, 0.0572, 0.25], ["Mn", "4c", 0.25, 0.25, 0], ["H", "4d", 0.25, 0.25, 0.5], ["P", "4e", 0, 0.6291, 0.25], ["P", "8f", 0.2074, 0.4338, 0.2949], ["O", "8f", 0.0673, 0.2782, 0.8901], ["O", "8f", 0.083, 0.4889, 0.6993], ["O", "8f", 0.1797, 0.2922, 0.3808], ["O", "8f", 0.2158, 0.0626, 0.0996], ["O", "8f", 0.2377, 0.1101, 0.8215]]}}, "values": {"formation_energy_eV_per_atom": -2.314, "energy_above_hull_meV_per_atom": 0, "band_gap_eV": 1.0, "gap_is_direct": true, "least_direct_gap_eV": 1.0, "density_g_per_cm3": 2.66, "volume_Å3_per_atom": 13.59, "magnetic_order": "antiferromagnetic", "kind_of_order_is_decided_in_this_method": true, "net_moment_μB_per_formula_unit": 0.0, "dimensions_of_bonding": 3, "is_polar": false, "nearest_neighbours_Å": {"H–O": 1.2, "P–O": 1.49, "Mn–O": 1.92, "K–O": 2.86}, "neighbours": {"K": "10 O at 2.86 to 3.54 Å [2 more O at 3.96 Å]", "Mn": "6 O (2 at 1.92, 2 at 1.94 and 2 at 2.15 Å) [MnO₆ octahedron, uneven bonds, angles 84 to 96°]", "H": "2 O at 1.20 Å (180° apart)", "P1 and P2": "4 O at 1.49 to 1.60 Å", "O1 and O5": "1 P at 1.49 to 1.51 Å, 1 Mn at 1.94 to 2.15 Å (P–O–Mn 129 to 144°) and 1 K at 2.98 to 3.04 Å", "O2": "2 P at 1.60 Å (132° apart)", "O3": "1 H at 1.20 Å, 1 P at 1.52 Å and 1 K at 2.86 Å", "O4": "1 P at 1.53 Å, 1 Mn at 1.92 Å (P–O–Mn 133°) and 2 K at 3.37 and 3.54 Å"}, "shortest_distances_of_other_pairs_Å": {"K–P": 3.45, "K–Mn": 3.99}, "lowest_mixture_of_other_formulas": [{"formula": "KMnP4O12", "space_group": "C2/m", "share_of_atoms": 0.375, "formation_energy_eV_per_atom": -2.409, "structure_is_by_analogy": true}, {"formula": "KMnP2O7", "space_group": "P2_1/c", "share_of_atoms": 0.344, "formation_energy_eV_per_atom": -2.454, "structure_is_by_analogy": true}, {"formula": "K(H3PO4)(H2PO4)", "space_group": "P2_1/c", "share_of_atoms": 0.167, "formation_energy_eV_per_atom": -1.868, "structure_is_from": "the Materials Project"}, {"formula": "MnHP2O7", "space_group": "P2_1/c", "share_of_atoms": 0.115, "formation_energy_eV_per_atom": -2.2, "structure_is_from": "the Materials Project"}], "energy_above_that_mixture_meV_per_atom": -3}, "notes_on_the_results": {"notes": ["Its formula gives only the ratio of its atoms. Judged by their distances, some form H2P3O10, HP3O10 and P3O10 groups.", "Through its 6 O, Mn shares corners with 6 P. Through its 4 O, P1 shares corners with 2 Mn and 2 P (P–O–P 132°). Through its 4 O, P2 shares corners with 2 Mn and 1 P (P–O–P 132°). That count leaves out K.", "The relaxed crystal is itself among the listed phases, one from the Materials Project, and the Materials Project or the COD lists a sample in its space group.", "Occupations of the d shells' natural orbitals, out of 1 for each spin, with U = 1.7 eV on Mn: Mn, majority 1.00, 0.99 × 2, 0.98, 0.40 and minority 0.22, 0.14, 0.09, 0.05 × 2.", "The electrons with a U may settle in several states, and this is the lowest that a search found in this cell."]}, "run_times": {"relaxation_and_ground_state": ["The learned potential PET-OMat, first guess at the structure, which DFT may not use (32 atoms): 9 s on 4 vCPUs (AMD EPYC).", "r²SCAN+U single point, 16 runs (spin-polarised): from 11 s (32 atoms, 24 k-points) to 1.7 min (128 atoms, 16 k-points, light settings) on 16 vCPUs (AMD EPYC), summing to 7.5 min.", "r²SCAN+U search for the lowest filling of the orbitals (32 atoms, 9 k-points, spin-polarised, light settings): 28 s on 4 vCPUs (AMD EPYC).", "r²SCAN+U search for the lowest filling of the orbitals (64 atoms, 4 k-points, spin-polarised, light settings): 17 s on 16 vCPUs (AMD EPYC).", "r²SCAN+U relaxation (32 atoms, 48 k-points, spin-polarised, 10 steps): 52 s on 16 vCPUs (AMD EPYC).", "r²SCAN+U single point with band energies, 2 runs (64 atoms, 48 k-points, spin-polarised): 64 s (bands at 22 k-points) and 1.9 min (bands at 60 k-points) on 16 vCPUs (AMD EPYC).", "Together these used 3.1 vCPU-hours."]}}